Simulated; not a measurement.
{"formula": "Sm2Ti2O5S2", "space_group": "I4/mmm", "property": "relaxed structure and ground state", "method": {"name": "vdW-DF2", "program": "VASP 6.6.1", "in_general": "The crystal is relaxed with density functional theory in VASP, a plane-wave PAW code, using vdW-DF2, a nonlocal van der Waals functional, with spin. DFT starts from a learned potential's guess (PET-MAD or PET-OMat) where that lies near the starting structure, and from the starting structure too where the guess goes far. A few collinear magnetic orders are tried wherever a moment survives, and the relaxation keeps the starting symmetry unless such an order lowers it. All this is at 0 K, for perfectly ordered crystals, without zero-point energy, spin–orbit coupling or a Hubbard U. VASP gives the energies, forces and stresses, and our own optimiser moves the atoms and the cell, with the stress corrected for the finite cutoff.", "caveats": ["Sm's empty 4f level may really lie below the conduction band, and narrow the gap.", "Holding 4f in the core can leave false steps in formation energy against La and Lu, which keep it in the valence. We haven't measured them in vdW-DF2. A frozen 4f shell overstates the lanthanides' contraction. In our r²SCAN tests against measured cells, insulators' volumes were typically 2% too large with Pr or Nd and 1 to 2% too small with Dy to Tm, against 0.5% too large with Y, La or Lu.", "Our PAW files hold the 4f electrons of Sm in the core, as those of a trivalent ion, so its 4f moments and levels are left out unless a method treats that shell by name."]}, "notes": ["Sm is calculated as trivalent, with its 4f electrons held in the core, so their moment and levels are left out."], "structure": {"cell": {"a": 3.885, "c": 23.908}, "sites": [["Sm", "4e", 0, 0, 0.3346], ["Ti", "4e", 0, 0, 0.0764], ["O", "2a", 0, 0, 0], ["O", "8g", 0, 0.5, 0.0967], ["S", "4e", 0, 0, 0.2039]], "relaxed_in": "vdW-DF2", "starting_structure": "a measured one from the Crystallography Open Database", "before_relaxation": {"space_group": "I4/mmm", "cell": {"a": 3.819, "c": 22.964}, "sites": [["Sm", "4e", 0, 0, 0.3338], ["Ti", "4e", 0, 0, 0.0781], ["O", "2a", 0, 0, 0], ["O", "8g", 0, 0.5, 0.0975], ["S", "4e", 0, 0, 0.2037]]}}, "values": {"volume_Å3_per_atom": 16.4, "density_g_per_cm3": 4.97, "formation_energy_eV_per_atom": -3.153, "band_gap_eV": 0.77, "least_direct_gap_eV": 0.77, "magnetic_order_without_4f_moments": "none"}, "measured": ["Measured at an unlisted temperature: a = 3.819 Å and c = 22.964 Å (C. R. Acad. Sci. Paris, T. 1, Serie II 2, 93, 1999; COD 1009075). The relaxed volume is 7.7% larger. In the measured cell, the relaxed fractional coordinates put every atom within 0.04 Å of its measured place."], "notes_on_the_results": {"notes": ["Relaxed Sm₂Ti₂O₅S₂: space group I4/mmm, 11 atoms in the primitive cell, 16.40 Å³ per atom, 4.97 g/cm³", "Neighbours: Sm has 4 O at 2.54 Å and 5 S (4 at 2.90 and 1 at 3.12 Å). Ti has 5 O (1 at 1.83 and 4 at 2.00 Å) and 1 S at 3.05 Å. O1 has 2 Ti at 1.83 Å (180° apart). O2 has 2 Ti at 2.00 Å (152° apart) and 2 Sm at 2.54 Å. S has 5 Sm (4 at 2.90 and 1 at 3.12 Å) and 1 Ti at 3.05 Å. The shortest Sm–Ti distance is 3.48 Å, Ti–Ti 3.65 Å and Sm–Sm 3.89 Å.", "Formation energy: −3.153 eV per atom, from rhombohedral Sm (space group R-3m), hcp Ti (space group P6_3/mmc), O₂ molecules and orthorhombic S₈ (space group Fddd).", "Holding 4f in the core can leave false steps in formation energy against La and Lu, which keep it in the valence. We haven't measured them in vdW-DF2. A frozen 4f shell overstates the lanthanides' contraction. In our r²SCAN tests against measured cells, insulators' volumes were typically 2% too large with Pr or Nd and 1 to 2% too small with Dy to Tm, against 0.5% too large with Y, La or Lu. Sm's empty 4f level may really lie below the conduction band, and narrow the gap.", "Magnetism: no moments survive from a start with parallel spins. Sm's 4f moment is left out, since its 4f electrons are held in the core.", "Band gap (vdW-DF2): 0.77 eV, direct, at Γ."]}, "run_times": {"this_calculation": ["VASP, vdW-DF2 single point, 3 runs (11 atoms): from 31 s (25 k-points, spin-polarised, light settings) to 2.8 min (128 k-points) on 16 vCPUs, summing to 4.2 min.", "The learned potential PET-OMat, finite-difference Hessian to precondition DFT's relaxation (11 atoms): 12 s on 4 vCPUs (AMD EPYC).", "VASP, vdW-DF2 relaxation (11 atoms, 49 k-points, 4 steps): 1.9 min on 16 vCPUs (AMD EPYC).", "VASP, vdW-DF2 single point with band energies (11 atoms, 128 k-points, bands at 94 k-points): 2.6 min on 16 vCPUs (Intel Xeon).", "Together these used 2.4 vCPU-hours."]}}